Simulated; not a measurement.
{"formula": "Hg3ZrSe2Cl6", "space_group": "P2_1/c", "property": "lattice thermal conductivity", "of": {"temperature_K": 600}, "method": {"name": "the phonons' Boltzmann equation with three-phonon, four-phonon and isotope scattering, and wave-like tunnelling between branches, on forces from r²SCAN+rVV10", "program": "The DFT code, phono3py 4.13 and FourPhonon 1.3, with our own scripts for the force constants", "known_error": "In our tests near 300 K, some in PBEsol, crystals that were too anharmonic for this method or had imaginary modes came out at 0.3 to 4 times the measured value."}, "notes": ["An element's sites are numbered in the order in which the structure lists them.", "Wavevectors q are in the reciprocal axes of the conventional cell.", "The values leave out spin–orbit coupling.", "The remaining notes are on the crystal's structure and ground state.", "The gap of a halide in r²SCAN+rVV10 is typically 25 to 35% too narrow, by our tests."], "caution": "Some of these results are doubtful; see the notes after them.", "values": {"conductivity_W_per_m_K": null}, "structure": {"cell": {"a": 6.549, "b": 7.509, "c": 13.154, "beta": 92.37}, "sites": [["Hg", "2a", 0, 0, 0], ["Hg", "4e", 0.0039, 0.1984, 0.264], ["Zr", "2d", 0.5, 0, 0.5], ["Se", "4e", 0.1885, 0.5394, 0.6699], ["Cl", "4e", 0.1784, 0.6468, 0.9411], ["Cl", "4e", 0.3508, 0.0564, 0.6666], ["Cl", "4e", 0.3637, 0.2148, 0.9319]], "relaxed_in": "r²SCAN+rVV10", "starting_structure": "a measured one from the Crystallography Open Database"}, "ground_state": {"method": "r²SCAN+rVV10", "program": "dft", "energy_above_hull_meV_per_atom": 0, "magnetic_order": "none"}, "notes_on_the_results": {"notes": ["The conductivity isn't settled, since at 600 K the calculated widths of its phonons are on average 16.4% of their frequencies, counting none as over 100%, and we trust this perturbation theory only up to 8%. Without four-phonon scattering, whose calculated rates are unsure once they are so high, the mean width would be 9.1%. The fitted force constants give no imaginary phonon.", "Much of the heat would pass by tunnelling between modes, which this method overestimates in a crystal of weakly bound layers, chains or molecules. The solution itself came to 0.35 W/(m K), as a mean over directions. That and the figures below may be far off, and count as no values. In our tests, crystals that were too anharmonic mostly came out at 0.4 to 0.9 times their measured conductivities, but CuI at 4 times. The force constants were fitted to the forces in 70 randomly displaced supercells, with Born charges found by perturbation theory with r²SCAN.", "By direction, the solution came to 0.29 W/(m K) along a, 0.38 along b and 0.40 along c. The lowest isn't settled, since much of it is tunnelling between modes, which this method overestimates across weakly bound layers or chains.", "The heat capacity is 1.52 MJ/(m³ K). In displacements as large as classical thermal motion's, the cubic forces are 28% of the harmonic ones. The strongest bonds set that figure, which says little of a loosely held atom. Over all the modes, most of which carry little heat, the phonons' widths are on average 16.4% of their frequencies, and would be 9.1% without four-phonon scattering. Four-phonon collisions make 36% of the scattering of those that carry the heat.", "Half of the heat is carried by phonons below 17 cm⁻¹, and nine tenths below 70, in a spectrum that reaches 332 and whose widest gap runs from 192 to 222. Half is carried by free paths of over 7.0 nm, in modes that hold 0.39% of the heat capacity. Half is carried by phonons that are faster than 1.3 km/s, and half by those that live longer than 5.0 ps. These medians follow whichever modes still carry the heat, so more scattering can raise them.", "By frequency, in steps of 20 cm⁻¹ from zero, the shares of the heat are 59, 22, 7, 3, 1, 0, 0, 1, 1 and 1%, with 5% above 200. By branch, counted from the lowest at each wavevector, the first 6 carry 30, 22, 17, 3, 2 and 1%, and the other 66 together 26%.", "These are the 8 modes with the largest shares of the heat on this mesh of 315 wavevectors, each with its number of equivalent wavevectors, its frequency, speed and lifetime, and their joint share: branch 3 at q = (0, 0, 1/5), ×2, 15 cm⁻¹, 2.7 km/s, 14 ps, 4.4%; branch 1 at q = (0, 1/7, 1/5), ×4, 10 cm⁻¹, 1.8 km/s, 14 ps, 4.2%; branch 1 at q = (0, 0, 1/5), ×2, 7 cm⁻¹, 1.5 km/s, 29 ps, 2.9%; branch 3 at q = (1/9, 0, 0), ×2, 14 cm⁻¹, 2.4 km/s, 8.9 ps, 2.6%; branch 2 at q = (1/9, 0, 0), ×2, 9 cm⁻¹, 1.6 km/s, 18 ps, 2.3%; branch 2 at q = (1/9, 1/7, 0), ×4, 12 cm⁻¹, 1.7 km/s, 8.7 ps, 2.3%; branch 2 at q = (0, 1/7, 1/5), ×4, 13 cm⁻¹, 1.7 km/s, 8.8 ps, 2.3%; branch 1 at q = (1/9, 1/7, 0), ×4, 9 cm⁻¹, 1.3 km/s, 15 ps, 2.2%. The modes nearest Γ also stand for the longer waves that the mesh misses, so their shares, and those of the lowest frequencies, depend on the mesh. The four-phonon rates are sampled at random, so the lifetime and share of a mode that is scattered mostly that way can be far off.", "It would be 27% higher without four-phonon scattering, the same with one isotope of each element, and the same by relaxation times. Tunnelling between modes gives 59% of it, or 0.21 W/(m K), which is left out of the shares of the heat above. Our own correction for the longest sound waves, which phono3py's mesh samples poorly, gives 7% of the conductivity. In grains of 100 nm, whose walls scatter every phonon, it is 0.34 W/(m K), or 97% as much. That includes 0.21 W/(m K) of tunnelling, which was calculated again with the walls' scattering added to the modes' widths. Of the heat in those grains, tunnelling aside, half is carried below 19 cm⁻¹ and nine tenths below 80, and the lowest three branches carry 65%. Tunnelling isn't calculated again for the mean values without four-phonon scattering and with one isotope of each element, but is held at 0.21 W/(m K).", "By the fitted force constants, the lowest optical mode at Γ is 26 cm⁻¹, with 92% of its kinetic energy on Hg (92% on Hg2); and the lowest mode of the waves that double the cell, at q = (1/2, 1/2, 1/2), is 16 cm⁻¹, with 65% of its kinetic energy on Hg (36% on Hg2 and 29% on Hg1), 17% on Se and 13% on Cl. Under 40 cm⁻¹ the fit can be off by tens of cm⁻¹, and can hide a weak instability. A mode can be low because its atoms are heavy, so these shares needn't show which atom is held most loosely.", "At 600 K its phonons are strongly damped. Heat then also shifts their frequencies, which is left out, and can change the value by a third or more.", "A separate calculation of its harmonic spectrum, by frozen waves, found no imaginary mode at its own wavevectors."]}, "run_times": {"this_property": ["Drawing of randomly displaced supercells: 2 s on 4 vCPUs (AMD EPYC).", "r²SCAN+rVV10 single point, 74 runs: from 8 s (72 atoms, 2 k-points) to 67 s (120 atoms, 6 k-points) on 16 vCPUs, summing to 27 min.", "r²SCAN DFPT permittivity and Born charges with their ground state (24 atoms, 18 k-points, further k-points of its own for the field's response): 1.7 min on 4 vCPUs (Intel Xeon 6975P-C).", "phono3py and FourPhonon, phonon Boltzmann transport with three-phonon scattering and randomly sampled four-phonon processes, after a fit of force constants to given forces (24 atoms, 315 three-phonon q-points): 9.4 min on 16 vCPUs (Intel Xeon).", "Together these used 9.7 vCPU-hours."]}}